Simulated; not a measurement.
{"layers_of": "P", "formula": "P", "series": "Only the coverage changes.", "face": "Mo(110)", "about": "Part of a network of reactions for the thermal atomic layer deposition of Mo on itself. The slab was cut from the crystal at rev-vdW-DF2's lattice (a = 3.149 Å), and is 6.7 Å thick, with its lowest 50% of atoms held. In rev-vdW-DF2's tests of this slab with Cl, CO and an adatom, a finer k-mesh than the energies' moved an energy of adsorption by up to 0.03 eV (1.5%), a wider cell (where the site was the same) by 0.02 eV (0.8%), and more held layers by 0.02 eV (0.9%), where the percentages are of those energies' mean size. ", "method": "Plane-wave PAW DFT in our DFT code. rev-vdW-DF2 made the structures and vibrations, from starts that learned potentials proposed, and r²SCAN+rVV10, optB88-vdW and RPBE are single points on those structures. optB88-vdW is close kin to rev-vdW-DF2, so their agreement shows little. RPBE has no dispersion, so it binds large fragments too weakly, to the slab and to each other. A star marks what is adsorbed. Energies are electronic, with no zero-point energy unless they say so. PET-MAD ran with D3 dispersion. The slab is Mo64, with its lowest 32 atoms held, in a cell of 1.12 nm² by 22.5 Å, with a dipole correction. Its k-mesh is 2×2 shifted for structures and 3×3 for energies, which are extrapolated from a Gaussian smearing of 0.2 eV. Each energy had a search for lower electronic states. rev-vdW-DF2's also tested for a magnet, and the other methods have spin only where it found one. Each layer is the lowest that was found with every copy whole and touching the slab, and with no atom of the slab over about 1.8 Å from its site. It has to repeat with the cell, so an order that doesn't fit is missed. Copies may not come within bonding distance, of about 1.25 single bonds, except by metal, Si or B atoms, or as bare P. Nothing here tests a layer against breaking up, or against a compound of the film.", "known_errors": ["Against 9 binding energies of H, O and small molecules on Ru, Rh and Ir, derived from measurements, the mean absolute error was 0.33 eV (29% of the mean size) in rev-vdW-DF2, 0.49 (43%) in r²SCAN+rVV10, 0.33 (29%) in optB88-vdW and 0.29 (25%) in RPBE. In rev-vdW-DF2, all of them were too strong. RPBE's error is mostly that of NH₃ and two alkanes, which it binds too weakly or not at all. In rev-vdW-DF2, 7 differences between them of over 0.2 eV (0.61 on average) were 25% off, and 100% had the right sign. So rev-vdW-DF2 missed our pass mark (0.2 eV and 25%, with differences under 50% off and 85% right in sign). Trends between faces are barely tested. No measured case had a halogen, a precursor or a large ligand, or was on Mo or a compound.", "Against the 7 densest layers seen in vacuum on Ru and Rh, the mean absolute error was 0.10 of a layer (17% of the mean size) in rev-vdW-DF2, 0.14 (23%) in r²SCAN+rVV10, 0.10 (17%) in optB88-vdW and 0.08 (14%) in RPBE. Ours end where one more molecule binds by under 30 kT, partly at assumed temperatures, and Cl's and Br's were 56% and 31% too dense in rev-vdW-DF2, though slow sticking may limit the measured ones. Against 2 measured falls of binding with coverage on Ru, the mean absolute error was 0.18 eV (41% of the mean size) in rev-vdW-DF2, 0.15 (34%) in r²SCAN+rVV10, 0.18 (40%) in optB88-vdW and 0.07 (16%) in RPBE. So rev-vdW-DF2 met our pass mark (20% in the layers, and 0.2 eV and 50% in the falls). No measured case was of a large ligand, or on Mo or a compound.", "For 42 random fragments and faces, a search twice as long from another seed differed by 0.010 eV a copy on average over 216 counts (4% of their mean change with coverage), and 0.24 at worst, where no atom of the slab had moved by over 0.8 Å. Where one had, it was 0.037 eV a copy on average over 69 counts (11% of their mean change with coverage), and 0.23 at worst.", "In 54 random cases with no spin in the narrower cells, VASP's r²SCAN+rVV10 gave the changes in a copy's mean energy with coverage within 0.011 eV of this program's on average (2.4% of their mean size), and 0.05 eV at worst."], "search": "At each count the learned potential PET-MAD began 64 to 80 relaxations, of ordered and random arrangements and of changes to the lowest. Another learned potential also ranked the lowest, with short anneals. DFT relaxed up to 4 of each count, and a lower one may exist.", "reaction": "PH3(g) → P* + 1.5 H2(g)", "how_to_read": "A further copy's energy is the mean for those added since the row before. Structures have z from the clean slab's highest atom. Only the last listed copy vibrates, with everything else still, and it needn't be a typical one.", "clean_face_in_rev-vdW-DF2": {"sides_Å": [[10.91, 0.0], [-3.64, 10.28]], "repeats_of_its_smallest_cell": 16, "work_function_eV": 4.84, "highest_atoms_Å": "Mo 0.00 0.00 -2.14; Mo -0.91 2.57 -2.14; Mo -1.82 5.14 -2.14; Mo -2.73 7.71 -2.14; Mo 2.73 0.00 -2.14; Mo 1.82 2.57 -2.14; Mo 0.91 5.14 -2.14; Mo 0.00 7.71 -2.14; Mo 5.45 0.00 -2.14; Mo 4.54 2.57 -2.14; Mo 3.64 5.14 -2.14; Mo 2.73 7.71 -2.14; Mo 8.18 0.00 -2.14; Mo 7.27 2.57 -2.14; Mo 6.36 5.14 -2.14; Mo 5.45 7.71 -2.14; Mo 0.91 1.28 0.00; Mo 0.00 3.86 0.00; Mo -0.91 6.43 0.00; Mo -1.82 9.00 0.00; Mo 3.64 1.29 0.00; Mo 2.73 3.86 0.00; Mo 1.82 6.43 0.00; Mo 0.91 9.00 0.00; Mo 6.36 1.29 0.00; Mo 5.45 3.86 0.00; Mo 4.54 6.43 0.00; Mo 3.64 9.00 0.00; Mo 9.09 1.29 0.00; Mo 8.18 3.86 0.00; Mo 7.27 6.43 0.00; Mo 6.36 9.00 0.00"}, "layers": [{"copies": 1, "per_nm²": 0.9, "each_further_copy_eV": {"rev-vdW-DF2": -2.44, "r²SCAN+rVV10": -2.59, "optB88-vdW": -2.38, "RPBE": -2.07, "range": "0.52 eV, 22% of their mean size (0.21 eV without RPBE)", "signs": "agree"}, "in_rev-vdW-DF2": {"copies_by_their_bonds": {"P to 4 Mo": 1}, "bonds_to_the_slab_Å": {"P–Mo": "2.38 to 2.74"}, "mean_bader_charge_e": -0.74, "work_function_eV": 4.95, "largest_move_of_a_slab_atom_Å": 0.11, "the_last_copy's_wavenumbers_cm-1": "126 268 322", "structure_Å": "P 6.36 5.14 1.71"}}, {"copies": 3, "per_nm²": 2.7, "each_further_copy_eV": {"rev-vdW-DF2": -2.54, "r²SCAN+rVV10": -2.71, "optB88-vdW": -2.47, "RPBE": -2.16, "range": "0.55 eV, 22% of their mean size (0.24 eV without RPBE)", "signs": "agree"}, "mean_of_all_copies_eV": {"rev-vdW-DF2": -2.5, "r²SCAN+rVV10": -2.67, "optB88-vdW": -2.44, "RPBE": -2.13}, "in_rev-vdW-DF2": {"copies_by_their_bonds": {"P to 4 Mo": 3}, "bonds_to_the_slab_Å": {"P–Mo": "2.38 to 2.74"}, "to_the_nearest_other_copy_Å": "4.47", "mean_bader_charge_e": -0.72, "work_function_eV": 5.16, "largest_move_of_a_slab_atom_Å": 0.17, "the_last_copy's_wavenumbers_cm-1": "128 259 327", "structure_Å": "P 6.38 5.13 1.73; P 2.71 0.01 1.73; P 2.73 7.71 1.74"}}, {"copies": 6, "per_nm²": 5.3, "each_further_copy_eV": {"rev-vdW-DF2": -1.93, "r²SCAN+rVV10": -1.99, "optB88-vdW": -1.86, "RPBE": -1.49, "range": "0.50 eV, 28% of their mean size (0.13 eV without RPBE)", "signs": "agree"}, "mean_of_all_copies_eV": {"rev-vdW-DF2": -2.22, "r²SCAN+rVV10": -2.33, "optB88-vdW": -2.15, "RPBE": -1.81}, "in_rev-vdW-DF2": {"copies_by_their_bonds": {"P to 4 Mo": 6}, "bonds_to_the_slab_Å": {"P–Mo": "2.35 to 2.81"}, "to_the_nearest_other_copy_Å": "3.28", "mean_bader_charge_e": -0.61, "work_function_eV": 5.52, "largest_move_of_a_slab_atom_Å": 0.15, "the_last_copy's_wavenumbers_cm-1": "74 259 328", "structure_Å": "P 0.81 5.06 1.78; P 2.63 -0.09 1.78; P 6.46 5.23 1.78; P 8.28 0.09 1.78; P 4.55 2.57 1.85; P 2.73 7.71 1.85"}}, {"copies": 9, "per_nm²": 8.0, "each_further_copy_eV": {"rev-vdW-DF2": -1.5, "r²SCAN+rVV10": -1.48, "optB88-vdW": -1.38, "RPBE": -1.03, "range": "0.47 eV, 35% of their mean size (0.12 eV without RPBE)", "signs": "agree"}, "mean_of_all_copies_eV": {"rev-vdW-DF2": -1.98, "r²SCAN+rVV10": -2.05, "optB88-vdW": -1.9, "RPBE": -1.55}, "in_rev-vdW-DF2": {"copies_by_their_bonds": {"P to 4 Mo": 8, "P to 3 Mo": 1}, "bonds_to_the_slab_Å": {"P–Mo": "2.40 to 3.00"}, "to_the_nearest_other_copy_Å": "2.32 to 3.15", "contacts_of_bonding_length_between_copies": {"P–P": 2}, "mean_bader_charge_e": -0.48, "work_function_eV": 5.62, "largest_move_of_a_slab_atom_Å": 0.18, "the_last_copy_is_bonded": "P to 4 Mo", "the_last_copy's_wavenumbers_cm-1": "66 255 328", "structure_Å": "P 3.51 5.31 1.91; P 7.29 10.24 1.83; P 3.89 3.03 2.10; P 7.30 2.55 1.84; P -1.82 5.15 1.83; P -0.01 7.72 1.83; P 5.49 -0.02 1.84; P 1.62 2.63 1.91; P 5.50 7.71 1.83"}}, {"copies": 12, "per_nm²": 10.7, "each_further_copy_eV": {"rev-vdW-DF2": -0.9, "r²SCAN+rVV10": -0.86, "optB88-vdW": -0.76, "RPBE": -0.37, "range": "0.53 eV, 73% of their mean size (0.14 eV without RPBE)", "signs": "agree"}, "mean_of_all_copies_eV": {"rev-vdW-DF2": -1.71, "r²SCAN+rVV10": -1.75, "optB88-vdW": -1.61, "RPBE": -1.26}, "in_rev-vdW-DF2": {"copies_by_their_bonds": {"P to 3 Mo": 8, "P to 4 Mo": 4}, "bonds_to_the_slab_Å": {"P–Mo": "2.42 to 2.75"}, "to_the_nearest_other_copy_Å": "2.17 to 3.05", "contacts_of_bonding_length_between_copies": {"P–P": 4}, "mean_bader_charge_e": -0.4, "work_function_eV": 5.48, "largest_move_of_a_slab_atom_Å": 0.15, "the_last_copy_is_bonded": "P to 4 Mo", "the_last_copy's_wavenumbers_cm-1": "131 256 319", "structure_Å": "P -1.29 3.03 2.02; P 5.08 8.17 2.02; P 4.17 3.03 2.02; P -0.38 8.17 2.02; P 3.10 7.26 2.02; P 2.20 2.11 2.02; P 8.56 7.25 2.02; P 7.65 2.11 2.02; P 10.91 0.00 1.83; P 6.36 5.14 1.83; P 1.82 10.28 1.83; P 0.91 5.14 1.83"}}, {"copies": 14, "per_nm²": 12.5, "each_further_copy_eV": {"rev-vdW-DF2": -0.54, "r²SCAN+rVV10": -0.38, "optB88-vdW": -0.34, "RPBE": -0.01, "range": "0.53 eV, 167% of their mean size (0.20 eV without RPBE)", "signs": "too near zero to tell"}, "mean_of_all_copies_eV": {"rev-vdW-DF2": -1.54, "r²SCAN+rVV10": -1.56, "optB88-vdW": -1.43, "RPBE": -1.08}, "in_rev-vdW-DF2": {"copies_by_their_bonds": {"P to 3 Mo": 8, "P to 4 Mo": 6}, "bonds_to_the_slab_Å": {"P–Mo": "2.42 to 3.09"}, "to_the_nearest_other_copy_Å": "2.20 to 2.44", "contacts_of_bonding_length_between_copies": {"P–P": 9}, "mean_bader_charge_e": -0.36, "work_function_eV": 5.36, "largest_move_of_a_slab_atom_Å": 0.31, "the_last_copy_is_bonded": "P to 3 Mo", "the_last_copy's_wavenumbers_cm-1": "186 235 299", "structure_Å": "P 11.72 -0.60 1.96; P -0.81 8.31 1.96; P 8.58 5.65 2.08; P 5.38 7.70 1.92; P 6.50 4.94 1.96; P 2.32 2.06 2.08; P 0.88 5.09 1.91; P 10.03 2.62 1.91; P 2.21 8.07 2.08; P 7.80 2.16 2.03; P 5.53 0.01 1.92; P 3.11 5.55 2.03; P 4.41 2.77 1.96; P 8.70 -0.36 2.08"}}, {"copies": 16, "per_nm²": 14.3, "each_further_copy_eV": {"rev-vdW-DF2": -0.18, "r²SCAN+rVV10": 0.02, "optB88-vdW": 0.12, "RPBE": 0.35, "range": "0.53 eV, 316% of their mean size (0.30 eV without RPBE)", "signs": "differ"}, "mean_of_all_copies_eV": {"rev-vdW-DF2": -1.37, "r²SCAN+rVV10": -1.36, "optB88-vdW": -1.24, "RPBE": -0.9}, "in_rev-vdW-DF2": {"copies_by_their_bonds": {"P to 4 Mo": 8, "P to 3 Mo": 8}, "bonds_to_the_slab_Å": {"P–Mo": "2.44 to 3.11"}, "to_the_nearest_other_copy_Å": "2.38 to 3.09", "contacts_of_bonding_length_between_copies": {"P–P": 16}, "mean_bader_charge_e": -0.33, "work_function_eV": 5.19, "largest_move_of_a_slab_atom_Å": 0.2, "the_last_copy_is_bonded": "P to 4 Mo", "the_last_copy's_wavenumbers_cm-1": "150 248 267", "structure_Å": "P 1.82 2.57 1.80; P -0.01 7.72 2.14; P 4.89 2.33 2.05; P 2.38 7.96 2.04; P -2.38 7.47 2.05; P -1.26 2.82 2.04; P 3.64 5.14 1.80; P 1.81 10.29 2.14; P 7.27 2.58 2.14; P 5.45 7.71 1.80; P 6.71 4.90 2.05; P 7.83 0.25 2.04; P 0.56 5.39 2.04; P -0.56 10.04 2.05; P 0.00 0.00 1.80; P 9.08 5.15 2.14"}}, {"copies": 17, "per_nm²": 15.2, "each_further_copy_eV": {"rev-vdW-DF2": 0.45, "r²SCAN+rVV10": 0.48, "optB88-vdW": 0.53, "RPBE": 0.84, "range": "0.39 eV, 68% of their mean size (0.08 eV without RPBE)", "signs": "agree"}, "mean_of_all_copies_eV": {"rev-vdW-DF2": -1.26, "r²SCAN+rVV10": -1.25, "optB88-vdW": -1.13, "RPBE": -0.8}, "in_rev-vdW-DF2": {"copies_by_their_bonds": {"P to 3 Mo": 12, "P to 4 Mo": 4, "P to 1 Mo": 1}, "bonds_to_the_slab_Å": {"P–Mo": "2.42 to 3.05"}, "to_the_nearest_other_copy_Å": "2.20 to 2.91", "contacts_of_bonding_length_between_copies": {"P–P": 18}, "mean_bader_charge_e": -0.3, "work_function_eV": 4.95, "largest_move_of_a_slab_atom_Å": 0.31, "the_last_copy_is_bonded": "P to 3 Mo", "the_last_copy's_wavenumbers_cm-1": "179 255 298", "structure_Å": "P 7.78 8.22 1.94; P 7.55 0.42 2.11; P -1.81 5.17 1.82; P 4.95 8.17 2.08; P 5.81 5.33 2.02; P 7.48 6.34 3.04; P 7.28 2.68 1.86; P 1.65 10.24 1.86; P 2.85 7.45 2.11; P 4.25 2.84 2.09; P -0.49 2.51 2.02; P 1.18 4.88 1.99; P 1.98 2.42 2.20; P 2.40 0.21 2.06; P -0.02 7.72 1.77; P 3.45 5.24 2.28; P -0.59 0.31 2.10"}}, {"copies": 19, "per_nm²": 16.9, "each_further_copy_eV": {"rev-vdW-DF2": 0.51, "r²SCAN+rVV10": 0.6, "optB88-vdW": 0.53, "RPBE": 0.91, "range": "0.40 eV, 63% of their mean size (0.09 eV without RPBE)", "signs": "agree"}, "mean_of_all_copies_eV": {"rev-vdW-DF2": -1.08, "r²SCAN+rVV10": -1.06, "optB88-vdW": -0.96, "RPBE": -0.62}, "in_rev-vdW-DF2": {"copies_by_their_bonds": {"P to 3 Mo": 11, "P to 4 Mo": 3, "P to 1 Mo": 2, "P to 2 Mo": 2, "no bond to the slab": 1}, "bonds_to_the_slab_Å": {"P–Mo": "2.37 to 3.06"}, "to_the_nearest_other_copy_Å": "2.19 to 2.74", "contacts_of_bonding_length_between_copies": {"P–P": 23}, "mean_bader_charge_e": -0.26, "work_function_eV": 4.6, "largest_move_of_a_slab_atom_Å": 0.7, "the_last_copy_is_bonded": "P to 3 Mo", "the_last_copy's_wavenumbers_cm-1": "211 300 375", "structure_Å": "P -0.52 4.22 3.15; P 2.29 9.95 2.07; P 0.76 1.28 3.23; P 2.69 4.00 3.23; P -0.43 7.61 2.12; P 4.59 10.32 1.83; P 1.18 5.12 1.97; P -0.80 2.32 1.97; P 2.71 7.66 1.83; P 4.22 5.02 2.04; P -1.84 5.16 1.62; P 7.23 3.01 2.12; P 8.25 7.73 2.60; P 7.58 9.77 2.04; P 5.21 2.06 2.12; P 5.56 7.64 2.03; P 6.36 5.07 2.60; P 3.43 -0.45 2.12; P 2.44 2.13 1.98"}}, {"copies": 20, "per_nm²": 17.8, "each_further_copy_eV": {"rev-vdW-DF2": 1.24, "r²SCAN+rVV10": 1.78, "optB88-vdW": 1.34, "RPBE": 1.54, "range": "0.54 eV, 37% of their mean size (0.54 eV without RPBE)", "signs": "agree"}, "mean_of_all_copies_eV": {"rev-vdW-DF2": -0.96, "r²SCAN+rVV10": -0.91, "optB88-vdW": -0.84, "RPBE": -0.51}, "in_rev-vdW-DF2": {"copies_by_their_bonds": {"P to 3 Mo": 8, "P to 1 Mo": 8, "P to 4 Mo": 4}, "bonds_to_the_slab_Å": {"P–Mo": "2.41 to 2.69"}, "to_the_nearest_other_copy_Å": "2.26 to 2.48", "contacts_of_bonding_length_between_copies": {"P–P": 40}, "mean_bader_charge_e": -0.23, "work_function_eV": 5.0, "largest_move_of_a_slab_atom_Å": 0.33, "the_last_copy_is_bonded": "P to 1 Mo", "the_last_copy's_wavenumbers_cm-1": "182 228 266", "structure_Å": "P 5.45 7.71 1.82; P 6.32 4.72 2.00; P 7.22 9.87 1.99; P 7.97 3.49 2.92; P 0.00 7.71 1.82; P 3.68 5.56 1.99; P 3.42 8.63 2.92; P 2.77 0.42 2.00; P 0.86 4.73 2.00; P 8.23 0.42 2.00; P 10.00 2.57 1.82; P 1.12 1.65 2.92; P 4.54 2.57 1.83; P 2.03 6.79 2.92; P 1.77 9.87 2.00; P 2.51 3.49 2.92; P 6.58 1.65 2.92; P 7.49 6.79 2.92; P -1.77 5.56 2.00; P -2.03 8.63 2.92"}}], "denser_layers": "The search stopped once further copies bound over 3.5 eV more weakly than a lone one on PET-MAD. Beyond 19 in the cell further copies bind over 3.5 eV more weakly than a lone one in rev-vdW-DF2, so those rows are forced packings. A real layer may saturate well before that.", "lower_structures": ["In rev-vdW-DF2, with 19 in the cell, a start in which a copy rose out of contact with the slab ended 0.64 eV a cell lower, so that layer is at best metastable.", "In rev-vdW-DF2, with 20 in the cell, a start in which a copy rose out of contact with the slab ended 0.11 eV a cell lower, so that layer is at best metastable."], "whether_the_methods_agree_on_further_copies": {"margin_eV": 0.05, "on_each_member's_sign": {"agree": 8, "disagree": 1, "too_close_to_tell": 1}, "on_each_pair's_order": {"agree": 44, "disagree": 0, "too_close_to_tell": 1}}, "run_times": ["a search for a fragment's layers with the learned potential PET-MAD (89 atoms): 1,163 s on 16 vCPUs (AMD EPYC).", "anneals by molecular dynamics, and relaxations with a learned potential, and not DFT, 10 runs (65 to 84 atoms): 48 to 102 s each on one shared H100.", "relaxations with a learned potential, and not DFT, 10 runs (65 to 84 atoms): 1 to 3 s each on one shared H100.", "rev-vdW-DF2 relaxation of a slab in our DFT code, 39 runs (64 to 84 atoms): 29 to 153 s each on 16 vCPUs (AMD EPYC).", "rev-vdW-DF2 single point on a slab in our DFT code, with a search for lower electronic states, 12 runs (64 to 84 atoms): 19 to 306 s each on 16 vCPUs (AMD EPYC).", "r²SCAN+rVV10 single point on a slab in our DFT code, with a search for lower electronic states, 11 runs (64 to 84 atoms): 104 to 191 s each on 16 vCPUs (AMD EPYC).", "optB88-vdW single point on a slab in our DFT code, with a search for lower electronic states, 11 runs (64 to 84 atoms): 33 to 55 s each on 16 vCPUs (AMD EPYC).", "RPBE single point on a slab in our DFT code, with a search for lower electronic states, 11 runs (64 to 84 atoms): 30 to 56 s each on 16 vCPUs (AMD EPYC).", "rev-vdW-DF2 force constants of an adsorbate by finite differences in our DFT code, 10 runs (65 to 84 atoms): 63 to 95 s each on 16 vCPUs (AMD EPYC)."]}